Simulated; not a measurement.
{"formula": "LuCuB5O10", "space_group": "Ibam", "property": "infrared spectrum", "method": {"name": "r²SCAN, from the harmonic vibrations at Γ and the Born charges, with those charges from Berry phases, and with the electronic permittivity in HSE06", "program": "dft", "known_error": "In our tests of r²SCAN on 200 measured infrared and Raman lines of 41 crystals, half of the frequencies were within 1.6% and nine in ten within 7%, soft ones worst, but no intensity was compared with a measurement; none of those tests was on a magnet."}, "notes": ["In our tests HSE06's electronic permittivity was 5% below the measured one in MnO, and 7 to 25% below PBEsol+U's in four oxides.", "By symmetry, the optical modes are 11Ag + 13B1g + 12B2g + 12B3g, seen in Raman spectra alone; 12B1u + 14B2u + 14B3u, seen in infrared spectra alone; and 11Au, seen in neither.", "Only a few kinds of bond are examined in naming a mode's motion, so it may also stretch others.", "The lines are at their harmonic, transverse frequencies. Stability away from Γ wasn't calculated. Intensities are areas, averaged over directions and for a mole of the formula as it's written. A relative one has the largest as 100, and is null where symmetry forbids the line. Brackets give the direction of the field that is absorbed. Only the main shares of the kinetic energy are given.", "The remaining notes are on the crystal's structure and ground state.", "r²SCAN can choose the wrong magnetic order, or give one to a crystal that really has none."], "caution": "The crystal's structure or ground state is in some doubt; see the notes after the results.", "structure": {"cell": {"a": 6.175, "b": 8.477, "c": 12.595}, "sites": [["Lu", "4a", 0, 0, 0.25], ["Cu", "4c", 0, 0, 0], ["B", "4b", 0.5, 0, 0.25], ["B", "16k", 0.1175, 0.3078, 0.0993], ["O", "8j", 0.1486, 0.3747, 0], ["O", "16k", 0.064, 0.1553, 0.112], ["O", "16k", 0.151, 0.4052, 0.1863]], "relaxed_in": "r²SCAN", "starting_structure": "a measured one from the Crystallography Open Database"}, "values": {"infrared_active_lines": 40, "strongest_line_cm-1": 1374, "its_intensity_km_per_mol": 4136, "total_intensity_km_per_mol": 16555, "highest_polar_longitudinal_frequency_cm-1": 1554, "lines": [{"frequency_cm-1": 73, "symmetry": "B3g", "relative_intensity": null, "raman_active": true, "kinetic_energy": "Lu 83%"}, {"frequency_cm-1": 101, "symmetry": "B3u (∥ a)", "relative_intensity": 1, "raman_active": false, "kinetic_energy": "Lu 49%, Cu 35%"}, {"frequency_cm-1": 108, "symmetry": "B2u (∥ b)", "relative_intensity": 0, "raman_active": false, "kinetic_energy": "Cu 63%, O 37%"}, {"frequency_cm-1": 109, "symmetry": "B2g", "relative_intensity": null, "raman_active": true, "kinetic_energy": "Lu 89%"}, {"frequency_cm-1": 122, "symmetry": "B3g", "relative_intensity": null, "raman_active": true, "kinetic_energy": "O 89%"}, {"frequency_cm-1": 130, "symmetry": "B1g", "relative_intensity": null, "raman_active": true, "kinetic_energy": "Lu 88%"}, {"frequency_cm-1": 134, "symmetry": "B2u (∥ b)", "relative_intensity": 0, "raman_active": false, "kinetic_energy": "Lu 52%, Cu 25%, O 18%"}, {"frequency_cm-1": 144, "symmetry": "B3u (∥ a)", "relative_intensity": 2, "raman_active": false, "kinetic_energy": "O 48%, Cu 39%"}, {"frequency_cm-1": 160, "symmetry": "B1u (∥ c)", "relative_intensity": 0, "raman_active": false, "kinetic_energy": "O 72%, Cu 22%"}, {"frequency_cm-1": 161, "symmetry": "B2u (∥ b)", "relative_intensity": 0, "raman_active": false, "kinetic_energy": "O 67%, Cu 27%"}, {"frequency_cm-1": 165, "symmetry": "B2g", "relative_intensity": null, "raman_active": true, "kinetic_energy": "O 84%, B 16%"}, {"frequency_cm-1": 183, "symmetry": "B3g", "relative_intensity": null, "raman_active": true, "kinetic_energy": "O 80%, Lu 16%"}, {"frequency_cm-1": 193, "symmetry": "Au", "relative_intensity": null, "raman_active": false, "kinetic_energy": "Cu 49%, O 45%"}, {"frequency_cm-1": 194, "symmetry": "B3u (∥ a)", "relative_intensity": 0, "raman_active": false, "kinetic_energy": "Cu 66%, O 28%"}, {"frequency_cm-1": 198, "symmetry": "B1u (∥ c)", "relative_intensity": 3, "raman_active": false, "kinetic_energy": "Lu 54%, O 31%"}, {"frequency_cm-1": 199, "symmetry": "B1g", "relative_intensity": null, "raman_active": true, "kinetic_energy": "O 96%"}, {"frequency_cm-1": 201, "symmetry": "Ag", "relative_intensity": null, "raman_active": true, "kinetic_energy": "O 83%, B 17%"}, {"frequency_cm-1": 210, "symmetry": "B3u (∥ a)", "relative_intensity": 4, "raman_active": false, "kinetic_energy": "O 81%"}, {"frequency_cm-1": 212, "symmetry": "B2g", "relative_intensity": null, "raman_active": true, "kinetic_energy": "O 69%, B 23%"}, {"frequency_cm-1": 217, "symmetry": "Au", "relative_intensity": null, "raman_active": false, "kinetic_energy": "O 65%, Cu 28%"}, {"frequency_cm-1": 219, "symmetry": "B2g", "relative_intensity": null, "raman_active": true, "kinetic_energy": "O 96%"}, {"frequency_cm-1": 225, "symmetry": "B1u (∥ c)", "relative_intensity": 0, "raman_active": false, "kinetic_energy": "O 82%"}, {"frequency_cm-1": 226, "symmetry": "B2u (∥ b)", "relative_intensity": 1, "raman_active": false, "kinetic_energy": "O 58%, Cu 24%, B 17%"}, {"frequency_cm-1": 228, "symmetry": "Ag", "relative_intensity": null, "raman_active": true, "kinetic_energy": "O 95%"}, {"frequency_cm-1": 232, "symmetry": "B1g", "relative_intensity": null, "raman_active": true, "kinetic_energy": "O 79%, B 20%"}, {"frequency_cm-1": 243, "symmetry": "B3g", "relative_intensity": null, "raman_active": true, "kinetic_energy": "O 79%, B 21%"}, {"frequency_cm-1": 271, "symmetry": "B3u (∥ a)", "relative_intensity": 2, "raman_active": false, "kinetic_energy": "O 92%"}, {"frequency_cm-1": 280, "symmetry": "B1g", "relative_intensity": null, "raman_active": true, "kinetic_energy": "O 87%"}, {"frequency_cm-1": 286, "symmetry": "B2u (∥ b)", "relative_intensity": 0, "raman_active": false, "kinetic_energy": "O 87%"}, {"frequency_cm-1": 304, "symmetry": "Au", "relative_intensity": null, "raman_active": false, "kinetic_energy": "O 81%, B 19%"}, {"frequency_cm-1": 305, "symmetry": "B3u (∥ a)", "relative_intensity": 0, "raman_active": false, "kinetic_energy": "O 71%, Cu 22%"}, {"frequency_cm-1": 311, "symmetry": "B1u (∥ c)", "relative_intensity": 0, "raman_active": false, "kinetic_energy": "Cu 48%, O 40%"}, {"frequency_cm-1": 317, "symmetry": "B2u (∥ b)", "relative_intensity": 6, "raman_active": false, "kinetic_energy": "O 56%, Cu 29%"}, {"frequency_cm-1": 323, "symmetry": "B1g", "relative_intensity": null, "raman_active": true, "kinetic_energy": "O 81%"}, {"frequency_cm-1": 330, "symmetry": "Ag", "relative_intensity": null, "raman_active": true, "kinetic_energy": "O 82%, B 18%"}, {"frequency_cm-1": 336, "symmetry": "B3u (∥ a)", "relative_intensity": 0, "raman_active": false, "kinetic_energy": "O 85%"}, {"frequency_cm-1": 371, "symmetry": "B3g", "relative_intensity": null, "raman_active": true, "kinetic_energy": "O 83%, B 17%"}, {"frequency_cm-1": 380, "symmetry": "B2u (∥ b)", "relative_intensity": 0, "raman_active": false, "kinetic_energy": "O 83%"}, {"frequency_cm-1": 407, "symmetry": "Ag", "relative_intensity": null, "raman_active": true, "kinetic_energy": "O 99%"}, {"frequency_cm-1": 411, "symmetry": "Au", "relative_intensity": null, "raman_active": false, "kinetic_energy": "O 71%, Cu 19%"}, {"frequency_cm-1": 422, "symmetry": "B2g", "relative_intensity": null, "raman_active": true, "kinetic_energy": "O 74%, B 25%"}, {"frequency_cm-1": 424, "symmetry": "B1g", "relative_intensity": null, "raman_active": true, "kinetic_energy": "O 76%, B 24%"}, {"frequency_cm-1": 483, "symmetry": "B1u (∥ c)", "relative_intensity": 0, "raman_active": false, "kinetic_energy": "O 75%, B 22%"}, {"frequency_cm-1": 503, "symmetry": "B3u (∥ a)", "relative_intensity": 0, "raman_active": false, "kinetic_energy": "O 83%"}, {"frequency_cm-1": 504, "symmetry": "Ag", "relative_intensity": null, "raman_active": true, "kinetic_energy": "O 84%, B 16%"}, {"frequency_cm-1": 507, "symmetry": "B1g", "relative_intensity": null, "raman_active": true, "kinetic_energy": "O 85%"}, {"frequency_cm-1": 523, "symmetry": "B1u (∥ c)", "relative_intensity": 8, "raman_active": false, "kinetic_energy": "O 67%, B 31%"}, {"frequency_cm-1": 524, "symmetry": "B2g", "relative_intensity": null, "raman_active": true, "kinetic_energy": "O 75%, B 25%"}, {"frequency_cm-1": 541, "symmetry": "Au", "relative_intensity": null, "raman_active": false, "kinetic_energy": "O 73%, B 27%"}, {"frequency_cm-1": 546, "symmetry": "B3g", "relative_intensity": null, "raman_active": true, "kinetic_energy": "O 74%, B 26%"}, {"frequency_cm-1": 559, "symmetry": "B2u (∥ b)", "relative_intensity": 2, "raman_active": false, "kinetic_energy": "O 82%, B 17%"}, {"frequency_cm-1": 575, "symmetry": "Ag", "relative_intensity": null, "raman_active": true, "kinetic_energy": "O 81%, B 19%"}, {"frequency_cm-1": 602, "symmetry": "B2g", "relative_intensity": null, "raman_active": true, "kinetic_energy": "O 74%, B 26%"}, {"frequency_cm-1": 606, "symmetry": "B1u (∥ c)", "relative_intensity": 13, "raman_active": false, "kinetic_energy": "O 78%, B 18%"}, {"frequency_cm-1": 607, "symmetry": "B3g", "relative_intensity": null, "raman_active": true, "kinetic_energy": "O 73%, B 27%"}, {"frequency_cm-1": 613, "symmetry": "Au", "relative_intensity": null, "raman_active": false, "kinetic_energy": "O 70%, B 28%"}, {"frequency_cm-1": 638, "symmetry": "B2u (∥ b)", "relative_intensity": 3, "raman_active": false, "kinetic_energy": "O 75%, B 24%"}, {"frequency_cm-1": 640, "symmetry": "B1g", "relative_intensity": null, "raman_active": true, "kinetic_energy": "O 77%, B 23%"}, {"frequency_cm-1": 654, "symmetry": "Au", "relative_intensity": null, "raman_active": false, "kinetic_energy": "O 71%, B 28%"}, {"frequency_cm-1": 663, "symmetry": "B3u (∥ a)", "relative_intensity": 10, "raman_active": false, "kinetic_energy": "B 80%, O 20%"}, {"frequency_cm-1": 687, "symmetry": "B2g", "relative_intensity": null, "raman_active": true, "kinetic_energy": "B 65%, O 35%"}, {"frequency_cm-1": 691, "symmetry": "B3g", "relative_intensity": null, "raman_active": true, "kinetic_energy": "B 84%, O 16%"}, {"frequency_cm-1": 698, "symmetry": "B1u (∥ c)", "relative_intensity": 2, "raman_active": false, "kinetic_energy": "B 64%, O 36%"}, {"frequency_cm-1": 704, "symmetry": "Ag", "relative_intensity": null, "raman_active": true, "kinetic_energy": "B 51%, O 49%"}, {"frequency_cm-1": 744, "symmetry": "B2u (∥ b)", "relative_intensity": 0, "raman_active": false, "kinetic_energy": "B 68%, O 32%"}, {"frequency_cm-1": 745, "symmetry": "B3u (∥ a)", "relative_intensity": 2, "raman_active": false, "kinetic_energy": "O 80%, B 19%"}, {"frequency_cm-1": 752, "symmetry": "Au", "relative_intensity": null, "raman_active": false, "kinetic_energy": "B 53%, O 47%"}, {"frequency_cm-1": 764, "symmetry": "B1g", "relative_intensity": null, "raman_active": true, "kinetic_energy": "B 62%, O 38%"}, {"frequency_cm-1": 796, "symmetry": "Ag", "relative_intensity": null, "raman_active": true, "kinetic_energy": "O 84%, B 16%"}, {"frequency_cm-1": 822, "symmetry": "B2u (∥ b)", "relative_intensity": 4, "raman_active": false, "kinetic_energy": "O 78%, B 22%"}, {"frequency_cm-1": 827, "symmetry": "B1g", "relative_intensity": null, "raman_active": true, "kinetic_energy": "O 80%, B 20%"}, {"frequency_cm-1": 864, "symmetry": "B2g", "relative_intensity": null, "raman_active": true, "kinetic_energy": "B 58%, O 42%", "motion": "stretches B–O"}, {"frequency_cm-1": 865, "symmetry": "B1u (∥ c)", "relative_intensity": 14, "raman_active": false, "kinetic_energy": "B 64%, O 36%", "motion": "stretches B–O"}, {"frequency_cm-1": 870, "symmetry": "B3u (∥ a)", "relative_intensity": 8, "raman_active": false, "kinetic_energy": "O 70%, B 29%"}, {"frequency_cm-1": 933, "symmetry": "B3g", "relative_intensity": null, "raman_active": true, "kinetic_energy": "B 64%, O 35%", "motion": "stretches B–O"}, {"frequency_cm-1": 938, "symmetry": "Ag", "relative_intensity": null, "raman_active": true, "kinetic_energy": "O 79%, B 21%"}, {"frequency_cm-1": 963, "symmetry": "B2u (∥ b)", "relative_intensity": 37, "raman_active": false, "kinetic_energy": "B 55%, O 44%", "motion": "stretches B–O"}, {"frequency_cm-1": 982, "symmetry": "B1g", "relative_intensity": null, "raman_active": true, "kinetic_energy": "B 56%, O 44%", "motion": "stretches B–O"}, {"frequency_cm-1": 1003, "symmetry": "B3u (∥ a)", "relative_intensity": 17, "raman_active": false, "kinetic_energy": "B 64%, O 36%", "motion": "stretches B–O"}, {"frequency_cm-1": 1034, "symmetry": "B1u (∥ c)", "relative_intensity": 63, "raman_active": false, "kinetic_energy": "O 74%, B 26%", "motion": "stretches B–O"}, {"frequency_cm-1": 1035, "symmetry": "B2g", "relative_intensity": null, "raman_active": true, "kinetic_energy": "O 73%, B 26%", "motion": "stretches B–O"}, {"frequency_cm-1": 1080, "symmetry": "B3g", "relative_intensity": null, "raman_active": true, "kinetic_energy": "O 86%", "motion": "stretches B–O"}, {"frequency_cm-1": 1100, "symmetry": "Au", "relative_intensity": null, "raman_active": false, "kinetic_energy": "O 100%", "motion": "stretches B–O"}, {"frequency_cm-1": 1246, "symmetry": "B2u (∥ b)", "relative_intensity": 21, "raman_active": false, "kinetic_energy": "B 80%, O 20%", "motion": "stretches B–O"}, {"frequency_cm-1": 1250, "symmetry": "B3g", "relative_intensity": null, "raman_active": true, "kinetic_energy": "B 57%, O 43%", "motion": "stretches B–O"}, {"frequency_cm-1": 1254, "symmetry": "B1u (∥ c)", "relative_intensity": 53, "raman_active": false, "kinetic_energy": "B 58%, O 41%", "motion": "stretches B–O"}, {"frequency_cm-1": 1255, "symmetry": "B1g", "relative_intensity": null, "raman_active": true, "kinetic_energy": "B 83%, O 17%", "motion": "stretches B–O"}, {"frequency_cm-1": 1262, "symmetry": "B2g", "relative_intensity": null, "raman_active": true, "kinetic_energy": "B 59%, O 41%", "motion": "stretches B–O"}, {"frequency_cm-1": 1266, "symmetry": "Au", "relative_intensity": null, "raman_active": false, "kinetic_energy": "B 57%, O 43%", "motion": "stretches B–O"}, {"frequency_cm-1": 1294, "symmetry": "B3u (∥ a)", "relative_intensity": 0, "raman_active": false, "kinetic_energy": "B 70%, O 30%", "motion": "stretches B–O"}, {"frequency_cm-1": 1318, "symmetry": "B2g", "relative_intensity": null, "raman_active": true, "kinetic_energy": "B 70%, O 30%", "motion": "stretches B–O"}, {"frequency_cm-1": 1323, "symmetry": "B3g", "relative_intensity": null, "raman_active": true, "kinetic_energy": "B 71%, O 29%", "motion": "stretches B–O"}, {"frequency_cm-1": 1328, "symmetry": "B1u (∥ c)", "relative_intensity": 3, "raman_active": false, "kinetic_energy": "B 68%, O 32%", "motion": "stretches B–O"}, {"frequency_cm-1": 1364, "symmetry": "B3u (∥ a)", "relative_intensity": 16, "raman_active": false, "kinetic_energy": "B 72%, O 28%", "motion": "stretches B–O"}, {"frequency_cm-1": 1367, "symmetry": "Ag", "relative_intensity": null, "raman_active": true, "kinetic_energy": "B 68%, O 32%", "motion": "stretches B–O"}, {"frequency_cm-1": 1374, "symmetry": "B2u (∥ b)", "relative_intensity": 100, "raman_active": false, "kinetic_energy": "B 73%, O 27%", "motion": "stretches B–O"}, {"frequency_cm-1": 1395, "symmetry": "Ag", "relative_intensity": null, "raman_active": true, "kinetic_energy": "B 68%, O 32%", "motion": "stretches B–O"}, {"frequency_cm-1": 1449, "symmetry": "Au", "relative_intensity": null, "raman_active": false, "kinetic_energy": "B 66%, O 34%", "motion": "stretches B–O"}, {"frequency_cm-1": 1466, "symmetry": "B1g", "relative_intensity": null, "raman_active": true, "kinetic_energy": "B 71%, O 29%", "motion": "stretches B–O"}]}, "ground_state": {"method": "r²SCAN", "program": "dft", "energy_above_hull_meV_per_atom": 21, "magnetic_order": "ferromagnetic", "kind_of_order_is_decided_in_this_method": false}, "notes_on_the_results": {"notes": ["The Born charges, as means over directions and each element's atoms, are 3.87 for Lu, 1.91 for Cu, 2.44 for B and −1.80 for O. A line's dipole needn't follow from the mean Born charges, since their principal values run from 0.97 to 3.26 for B and from −3.02 to −0.78 for O.", "The remaining notes are on the crystal's structure and ground state.", "The crystal's relaxation began in space group Iba2 with 34 atoms in the primitive cell, and ended within 0.03 Å of the higher symmetry of space group Ibam.", "The magnetic order is undecided, since the lowest states are too close to rank with confidence.", "The gap depends on the order: in r²SCAN and on the same k-points, another state, with opposed spins and no net moment, has a gap that is 0.12 eV wider.", "Without a U, the gap in r²SCAN of a compound with moments on an open d shell can be several times too narrow."]}, "run_times": {"this_property": ["r²SCAN finite-difference Γ-point phonons with their ground state (34 atoms, 72 k-points, spin-polarised): 16 min on 16 vCPUs (Intel Xeon).", "r²SCAN single point with Berry-phase polarisation, 29 runs (34 atoms, 5×5×5 k-mesh, spin-polarised): 30 s to 2.5 min each on 16 vCPUs, summing to 41 min.", "HSE06 single point (34 atoms, 16 k-points, spin-polarised): 83 s on 16 vCPUs (Intel Xeon).", "HSE06 DFPT permittivity and Born charges with their ground state (34 atoms, 16 k-points, further k-points of its own for the field's response, spin-polarised): 8.0 min on 32 vCPUs (Intel Xeon).", "Together these used 20 vCPU-hours."]}}